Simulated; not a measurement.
{"formula": "Rb2Mg(SO4)2·6H2O", "space_group": "P2_1/c", "property": "orbital make-up of the electronic states", "method": {"name": "r²SCAN, with Löwdin's projections of the states", "program": "our DFT code", "known_error": "In our tests on 61 crystals, our DFT code and VASP agreed within 0.05 eV on a centre and 1 point on a share nine times in ten, but another choice of orbitals often changes a share by 10 to 60% of itself, and typically moves a centre by 0.1 eV, or by 0.3 for an early metal's d and 0.7 for a metal's p."}, "notes": ["Our DFT code projects the states on free atoms' orbitals, made orthogonal by Löwdin's method, and our own script averages over energy, so counts and shares are approximate.", "A shell's centre is the mean energy of the middle 80% of its filled states, over all its element's atoms, and its marks are the means around their 10% and 90% points. Its count includes its share of the bonds, so a formally empty shell has one too.", "What a shell has below the lowest energy that is counted, as in the 2s bands of N, O and F, is left out, so its count can be short.", "Energies are from the valence-band top, and states are counted down to −12 eV, or −17 for Rb 4p. A shell may have gaps between its marks, so its centre is a mean and needn't be a level. Weight in a distant band can pull a mark far out, and the centre too.", "The shares of the highest filled and the lowest empty state are means over any states that are degenerate with them. Those within 0.3 eV can differ, since a flatter band nearby can outweigh that state.", "These states are calculated without spin–orbit coupling, which would split Rb 4p.", "The remaining notes are on the crystal's structure and ground state.", "The gap in r²SCAN is typically 20 to 30% too narrow, by our tests."], "caution": "Some of these results are doubtful; see the notes after them.", "structure": {"cell": {"a": 6.224, "b": 12.393, "c": 9.177, "beta": 105.71}, "sites": [["Rb", "4e", 0.343, 0.1514, 0.6292], ["Mg", "2a", 0, 0, 0], ["H", "4e", 0.013, 0.6869, 0.6485], ["H", "4e", 0.0754, 0.5976, 0.7728], ["H", "4e", 0.0871, 0.127, 0.2428], ["H", "4e", 0.3193, 0.0932, 0.2157], ["H", "4e", 0.3269, 0.6428, 0.5256], ["H", "4e", 0.3416, 0.5602, 0.401], ["S", "4e", 0.2726, 0.6383, 0.0973], ["O", "4e", 0.017, 0.1115, 0.8308], ["O", "4e", 0.0601, 0.6764, 0.1247], ["O", "4e", 0.1626, 0.1104, 0.1649], ["O", "4e", 0.2268, 0.5747, 0.9562], ["O", "4e", 0.2955, 0.5673, 0.4944], ["O", "4e", 0.3944, 0.5686, 0.2252], ["O", "4e", 0.4163, 0.7323, 0.0885]], "relaxed_in": "r²SCAN", "starting_structure": "a measured one from the Crystallography Open Database"}, "values": {"filled_shells": {"Rb 4p": {"electrons_per_atom": 6.0, "centre_eV": -8.2, "lower_mark_eV": -8.4, "upper_mark_eV": -7.9}, "H 1s": {"electrons_per_atom": 0.4, "centre_eV": -6.76, "lower_mark_eV": -8.1, "upper_mark_eV": -4.1}, "S 3p": {"electrons_per_atom": 1.2, "centre_eV": -5.51, "lower_mark_eV": -6.9, "upper_mark_eV": -3.6}, "O 2p": {"electrons_per_atom": 5.0, "centre_eV": -2.88, "lower_mark_eV": -6.9, "upper_mark_eV": -0.2}}, "shares_within_0.3_eV_of_the_valence_band_top_percent": {"O 2p": 99, "the rest": 1}, "shares_within_0.3_eV_of_the_conduction_band_bottom_percent": {"H 1s": 15, "O 2p": 3, "the rest": 83}, "shares_of_the_highest_filled_state_percent": {"O 2p": 99, "the rest": 1}, "shares_of_the_lowest_empty_state_percent": {"H 1s": 14, "O 2p": 2, "the rest": 84}}, "ground_state": {"method": "r²SCAN", "program": "our DFT code", "energy_above_hull_meV_per_atom": 0, "magnetic_order": "none"}, "notes_on_the_results": {"notes": ["The highest energy at which Rb 4p holds most of the states is −7.94 eV, and the next band begins 0.45 eV above that.", "The rest of the states lies in shells that aren't named, such as most elements' outer s, or in no orbital, as between the atoms. At the conduction-band bottom it is so large that the named shells are a poor description. Most metals' empty p shells aren't projected on, so their neighbours' counts and shares take in part of that weight."]}, "run_times": {"this_property": ["Our DFT code, r²SCAN single point with density of states (62 atoms, 45 k-points, 350-point k-mesh for the density of states): 2.8 min on 16 vCPUs (AMD EPYC)."]}}